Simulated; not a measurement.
{"formula": "LaIrPdSn2", "space_group": "P4/nmm", "property": "Bader charges", "method": {"name": "r²SCAN, with Bader's analysis of the density", "program": "our DFT code", "known_error": "In our tests on over 100 crystals, our DFT code's and VASP's mean charges of an element differed by 0.01 e in the median, and by about 0.3 e at most, in perchlorates, where our DFT code's match a calculation with all the electrons."}, "notes": ["Sites are numbered by element in the order of the structure's list, and are given only where an element's atoms differ by 0.05 e or more.", "A Bader charge is not an oxidation state: in a salt it's usually smaller, and in an alloy it also counts how the atoms share the space.", "Our own script averages the atoms' charges, and gives any maximum of the density on a bond between two like atoms of a non-metal or metalloid to those atoms.", "Electrons between the atoms, as in an electride, count as an atom's unless the density has a maximum there.", "The values leave out spin–orbit coupling."], "caution": "The crystal's structure or ground state is in some doubt; see the notes after the results.", "values": {"mean_charges_e": {"La": 1.62, "Ir": -1.07, "Pd": -1.07, "Sn": 0.26}, "charges_of_unlike_sites_e": {"Sn1": 0.17, "Sn2": 0.35}, "mean_basin_volumes_Å3": {"La": 22.6, "Ir": 23.5, "Pd": 23.0, "Sn": 20.9}}, "structure": {"origin_choice": 2, "cell": {"a": 4.465, "c": 11.129}, "sites": [["La", "2c", 0.25, 0.25, 0.2395], ["Ir", "2a", 0.75, 0.25, 0], ["Pd", "2c", 0.25, 0.25, 0.6372], ["Sn", "2b", 0.75, 0.25, 0.5], ["Sn", "2c", 0.25, 0.25, 0.8721]], "relaxed_in": "r²SCAN", "starting_structure": "a calculated one from the Open Quantum Materials Database"}, "ground_state": {"method": "r²SCAN", "program": "our DFT code", "energy_above_hull_meV_per_atom": 29, "magnetic_order": "none"}, "notes_on_the_results": {"notes": ["The remaining notes are on the crystal's structure and ground state.", "The crystal lies 29 meV per atom above another structure of this formula, one from OQMD in space group P2_1/m."]}, "run_times": {"this_property": ["Our DFT code, r²SCAN single point with Bader charges (10 atoms, 384 k-points): 45 s on 4 vCPUs (Intel Xeon)."]}}